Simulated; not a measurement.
{"formula": "NaNbO3", "space_group": "R3c", "property": "orbital make-up of the electronic states", "method": {"name": "r²SCAN, with Löwdin's projections of the states", "program": "our DFT code", "known_error": "In our tests on 61 crystals, our DFT code and VASP agreed within 0.05 eV on a centre and 1 point on a share nine times in ten, but another choice of orbitals often changes a share by 10 to 60% of itself, and typically moves a centre by 0.1 eV, or by 0.3 for an early metal's d and 0.7 for a metal's p."}, "notes": ["Our DFT code projects the states on free atoms' orbitals, made orthogonal by Löwdin's method, and our own script averages over energy, so counts and shares are approximate.", "A shell's centre is the mean energy of the middle 80% of its filled states, over all its element's atoms, and its marks are the means around their 10% and 90% points. Its count includes its share of the bonds, so a formally empty shell has one too.", "What a shell has below the lowest energy that is counted, as in the 2s bands of N, O and F, is left out, so its count can be short.", "Energies are from the valence-band top, and states are counted down to −12 eV. A shell may have gaps between its marks, so its centre is a mean and needn't be a level. Weight in a distant band can pull a mark far out, and the centre too.", "The shares of the highest filled and the lowest empty state are means over any states that are degenerate with them. Those within 0.3 eV can differ, since a flatter band nearby can outweigh that state.", "The rest of the states lies in shells that aren't named, such as most elements' outer s, or in no orbital, as between the atoms. Most metals' empty p shells aren't projected on, so their neighbours' counts and shares take in part of that weight.", "The remaining notes are on the crystal's structure and ground state.", "In a wide-gap oxide of Ti, V, Nb, Ta, Mo or W, the gap in r²SCAN is typically 0 to 15% below the measured edge of absorption, by our tests."], "values": {"filled_shells": {"Nb 4d": {"electrons_per_atom": 2.5, "centre_eV": -3.42, "lower_mark_eV": -4.7, "upper_mark_eV": -1.7}, "O 2p": {"electrons_per_atom": 4.9, "centre_eV": -2.0, "lower_mark_eV": -4.2, "upper_mark_eV": -0.4}}, "shares_within_0.3_eV_of_the_valence_band_top_percent": {"O 2p": 98, "Nb 4d": 1, "the rest": 1}, "shares_within_0.3_eV_of_the_conduction_band_bottom_percent": {"Nb 4d": 84, "O 2p": 14, "the rest": 2}, "shares_of_the_highest_filled_state_percent": {"O 2p": 99, "the rest": 1}, "shares_of_the_lowest_empty_state_percent": {"Nb 4d": 86, "O 2p": 13, "the rest": 1}}, "structure": {"cell": {"a": 5.488, "c": 13.77}, "sites": [["Na", "6a", 0, 0, 0], ["Nb", "6a", 0, 0, 0.2396], ["O", "18b", 0.0988, 0.3366, 0.3066]], "relaxed_in": "r²SCAN", "starting_structure": "a measured one from the Crystallography Open Database"}, "ground_state": {"method": "r²SCAN", "program": "our DFT code", "energy_above_hull_meV_per_atom": 0, "magnetic_order": "none"}, "run_times": {"this_property": ["Our DFT code, r²SCAN single point with density of states (10 atoms, 6×6×6 k-mesh, 13×13×13 k-mesh for the density of states): 14 s on 16 vCPUs (AMD EPYC)."]}}